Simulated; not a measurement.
{"material": "amorphous SiO₂/largely crystalline HfO₂ with an oxide layer of 75% Be and 25% Ge", "family": "dipole layers between amorphous silica and largely crystalline hafnia", "design": {"dopant": "Be", "codopant": "Ge", "share": 25}, "added_cations_1e14_per_cm2": {"Be": 5.44, "Ge": 1.81}, "method": "Learned potentials made this structure. NEP89 quenched the two films, and PET-MAD relaxed them, and then, with every mass set to 25 u, melted the middle of the stack at 5000 K, held it at 3200 K for 4.5 ps, cooled it to 1400 K in 9 ps and then to 100 K, and relaxed it. r²SCAN at 500 eV (PAW, Γ point, dipole correction) then relaxed it for up to 12 steps, towards 0.12 eV/Å. Atoms tagged 0 stayed where the potentials put them, and those tagged 2 moved as one body. The undoped stacks' and crystalline oxides' values were calculated beforehand in the DFT code, with the same PAW files. A threshold shift is the vacuum step of a blank, which is the same stack with a layer of HfO₂, less this stack's.", "check_against_measurements": "This method missed its check: for six elements, differences between mean shifts were 0.32 V off, where 0.25 was allowed and predicting no change gives 0.44. That supports a large change's direction, and not its size. The other quantities are unchecked. No measured shift was compared for Be. No measured shift was compared for Ge.", "limits": "There is no silicon channel, gate metal or fixed charge, and the layer was put at the interface by hand. The potentials have no explicit long-range electrostatics. PET-MAD's energies favour large dipoles more than r²SCAN's do, so it probably exaggerates differences between layers. The slab's free faces can set its gap. The melt's height is fixed by an assumed volume for each oxide, which the added thickness mostly repeats.", "note": "This is one small glass. Its step scatters from glass to glass by 0.6 to 1.2 V, depending on the layer, so only the mean of many is a prediction. A state's shares are as the DFT code divides it among the atoms, and another division would give other shares.", "zero_of_the_shifts": "The blank only adds HfO₂ to HfO₂, which should shift nothing, yet its vacuum step lies 0.26 ± 0.05 V from that of the stack with no layer, for an unknown cause. So the zero of these shifts is unsure by about that much, and those from the blank were mostly more negative than the measured ones.", "threshold_shift_of_all_cells_V": {"mean": 0.095, "standard_error": 0.079, "cells": 124, "mean_from_the_stack_with_no_layer": 0.355}, "r2SCAN": {"vacuum_step_hafnia_less_silica_eV": -1.457, "slab_gap_eV": 4.192, "highest_filled_state_shares": {"O": 0.95, "Si": 0.0, "Hf": 0.04, "Be": 0.0, "Ge": 0.0}, "lowest_empty_state_shares": {"O": 0.44, "Si": 0.0, "Hf": 0.55, "Be": 0.0, "Ge": 0.0}, "threshold_shift_V": 0.91, "largest_force_left_eV_per_angstrom": 0.112, "dopants": {"Be": {"effective_coordination_number": 3.32, "oxygen_bond_angstrom": 1.583, "share_of_its_oxygens_on_Si": 0.29, "share_of_its_oxygens_on_Hf": 0.71}, "Ge": {"effective_coordination_number": 3.96, "oxygen_bond_angstrom": 1.75, "share_of_its_oxygens_on_Si": 0.43, "share_of_its_oxygens_on_Hf": 0.29}}, "Si_O_Si_bridges": 43, "oxygens_on_one_Si": 10, "O_O_bonds": 0}, "structure_from_the_learned_potentials": {"cell_angstrom": [10.5, 10.5, 28.0], "elements": "O O Si Si O O O O O Si O O O Si Si Si O O Si O Si O O Si O Si O Si O O O O O O O Si Si O Si O Si Si Si O O O Si Si O Si O O O O Si O O Si O O O O O O Si O O O O O Si O Hf O O O O Hf Hf Hf O O O O O Hf O Hf O Hf O O O O Hf Hf O O Hf O O O Hf Hf Hf O O O O Hf O O Hf O O Hf Hf O O O O O O O O Hf O Hf O O O O Hf O O O Hf Hf O Hf O O Hf O O O O O O Be Ge O O Be Be O Be Be O O Ge Be", "tags": "010111000101001111101011001110110110000000100001010000011011101101010011221212221111212121112222121211121222112221121122122111121112122122211212111111111111111111", "positions_angstrom": [[4.548, 9.423, 6.266], [9.991, 3.605, 9.209], [1.286, 8.733, 8.876], [0.99, 3.003, 9.453], [1.998, 0.364, 12.408], [3.659, 1.87, 10.98], [8.358, 1.677, 8.437], [8.595, 7.397, 7.73], [8.01, 4.345, 7.542], [3.588, 5.137, 9.646], [7.079, 8.586, 5.777], [8.013, 4.52, 12.129], [4.397, 6.359, 8.654], [4.321, 5.8, 7.157], [5.145, 9.341, 12.551], [2.22, 9.382, 11.757], [8.694, 8.557, 10.03], [7.724, 7.042, 11.96], [8.779, 5.852, 11.643], [0.946, 1.65, 8.419], [9.349, 7.298, 9.163], [2.76, 8.645, 8.188], [5.924, 1.474, 9.676], [2.319, 1.884, 11.906], [8.089, 6.135, 5.551], [7.242, 4.876, 6.197], [6.487, 9.263, 11.614], [4.534, 2.344, 9.692], [1.098, 8.977, 16.937], [6.336, 0.711, 5.295], [3.315, 5.944, 10.976], [4.734, 3.957, 9.785], [6.229, 2.314, 7.334], [0.569, 4.233, 14.662], [2.154, 4.198, 9.346], [0.662, 1.818, 6.808], [0.393, 9.435, 6.201], [3.767, 2.085, 8.269], [6.037, 2.273, 5.736], [2.039, 2.406, 6.232], [8.977, 3.139, 8.006], [6.831, 1.205, 8.335], [1.008, 6.74, 13.187], [0.237, 0.528, 5.902], [6.647, 10.227, 7.714], [4.456, 2.57, 5.596], [3.451, 2.866, 6.851], [7.949, 8.563, 11.473], [1.895, 8.942, 5.759], [2.142, 4.15, 14.177], [9.952, 2.892, 6.723], [6.951, 3.549, 5.225], [3.434, 4.455, 7.133], [9.718, 8.455, 5.608], [8.378, 7.651, 6.143], [7.649, 1.717, 17.828], [1.109, 2.421, 10.969], [3.227, 8.516, 6.614], [7.323, 8.825, 16.89], [10.241, 6.146, 12.377], [2.259, 5.581, 13.246], [3.613, 6.975, 6.287], [7.052, 4.912, 14.751], [5.102, 8.365, 13.845], [6.135, 9.835, 6.216], [9.014, 5.966, 10.035], [0.512, 7.299, 9.052], [9.444, 5.241, 16.322], [0.296, 9.447, 7.814], [5.799, 5.492, 6.591], [8.702, 9.17, 14.1], [1.484, 9.405, 10.323], [1.487, 0.14, 21.245], [5.322, 8.894, 20.766], [4.238, 3.602, 19.045], [0.119, 0.144, 22.718], [9.36, 7.176, 17.986], [9.324, 1.889, 22.346], [1.486, 7.14, 21.244], [9.324, 8.888, 22.348], [9.681, 3.477, 18.179], [6.703, 3.679, 19.222], [1.594, 8.156, 12.669], [6.444, 7.033, 19.189], [5.367, 7.143, 22.724], [0.113, 5.452, 18.512], [8.179, 0.139, 22.774], [10.012, 3.137, 16.18], [2.599, 1.89, 20.962], [5.493, 5.228, 18.636], [2.446, 2.882, 13.214], [6.197, 0.209, 19.183], [0.12, 7.142, 22.719], [8.179, 3.64, 22.772], [4.071, 8.888, 22.349], [6.736, 7.14, 21.25], [10.136, 1.153, 16.995], [0.072, 5.396, 20.761], [2.833, 3.678, 17.615], [7.847, 1.89, 20.962], [1.346, 5.498, 16.881], [3.541, 1.586, 17.754], [8.277, 0.175, 16.436], [1.486, 3.64, 21.245], [1.883, 0.596, 17.04], [8.178, 7.139, 22.775], [5.367, 0.142, 22.723], [7.848, 5.391, 20.961], [8.275, 7.692, 14.584], [5.503, 2.071, 18.571], [7.85, 8.889, 20.962], [5.368, 3.642, 22.724], [4.071, 5.389, 22.35], [6.421, 5.972, 16.892], [4.515, 8.863, 17.45], [4.072, 1.888, 22.351], [6.084, 8.864, 18.511], [9.682, 9.793, 15.212], [0.072, 8.894, 20.762], [5.321, 5.394, 20.767], [1.508, 2.513, 16.448], [0.119, 3.641, 22.717], [2.926, 3.641, 22.772], [0.571, 6.974, 14.778], [1.05, 0.203, 19.011], [9.503, 1.539, 18.898], [5.88, 3.457, 16.819], [6.736, 0.139, 21.251], [8.947, 10.082, 18.519], [1.503, 3.945, 19.072], [8.365, 2.284, 15.503], [2.927, 0.139, 22.773], [8.104, 6.848, 16.347], [0.072, 1.895, 20.76], [2.6, 8.89, 20.958], [6.177, 1.073, 15.921], [9.323, 5.39, 22.347], [6.735, 3.64, 21.25], [5.32, 1.895, 20.766], [4.115, 8.862, 15.533], [2.865, 7.366, 15.684], [2.926, 7.14, 22.772], [0.055, 8.772, 18.627], [2.599, 5.39, 20.96], [5.034, 4.903, 12.811], [9.026, 9.231, 12.518], [5.007, 0.334, 13.237], [6.542, 2.532, 13.24], [7.482, 10.273, 14.328], [3.774, 5.537, 12.324], [6.602, 4.304, 13.192], [1.153, 7.104, 19.17], [3.819, 9.129, 11.636], [6.243, 4.708, 15.999], [7.048, 2.424, 16.445], [2.876, 10.32, 15.493], [0.328, 5.591, 15.593], [2.921, 5.91, 16.33], [3.808, 5.554, 17.569], [3.123, 4.456, 15.429], [6.277, 1.102, 14.144], [1.404, 7.928, 15.829]]}, "structure_after_r2SCAN": {"cell_angstrom": [10.5, 10.5, 28.0], "elements": "O O Si Si O O O O O Si O O O Si Si Si O O Si O Si O O Si O Si O Si O O O O O O O Si Si O Si O Si Si Si O O O Si Si O Si O O O O Si O O Si O O O O O O Si O O O O O Si O Hf O O O O Hf Hf Hf O O O O O Hf O Hf O Hf O O O O Hf Hf O O Hf O O O Hf Hf Hf O O O O Hf O O Hf O O Hf Hf O O O O O O O O Hf O Hf O O O O Hf O O O Hf Hf O Hf O O Hf O O O O O O Be Ge O O Be Be O Be Be O O Ge Be", "tags": "010111000101001111101011001110110110000000100001010000011011101101010011221212221111212121112222121211121222112221121122122111121112122122211212111111111111111111", "positions_angstrom": [[4.548, 9.423, 6.266], [9.993, 3.605, 9.205], [1.286, 8.733, 8.876], [0.994, 3.011, 9.45], [2.019, 0.375, 12.392], [3.672, 1.869, 10.965], [8.358, 1.677, 8.437], [8.595, 7.397, 7.73], [8.01, 4.345, 7.542], [3.596, 5.138, 9.636], [7.079, 8.586, 5.777], [8.043, 4.531, 12.088], [4.397, 6.359, 8.654], [4.321, 5.8, 7.157], [5.168, 9.348, 12.494], [2.243, 9.404, 11.725], [8.711, 8.567, 9.992], [7.763, 7.07, 11.939], [8.804, 5.869, 11.616], [0.946, 1.65, 8.419], [9.354, 7.299, 9.151], [2.76, 8.645, 8.188], [5.93, 1.48, 9.674], [2.337, 1.891, 11.887], [8.089, 6.135, 5.551], [7.242, 4.876, 6.197], [6.514, 9.289, 11.567], [4.542, 2.349, 9.683], [1.132, 9.011, 16.855], [6.336, 0.711, 5.295], [3.323, 5.964, 10.95], [4.743, 3.96, 9.771], [6.229, 2.314, 7.334], [0.619, 4.275, 14.598], [2.156, 4.203, 9.343], [0.662, 1.818, 6.808], [0.393, 9.435, 6.201], [3.767, 2.085, 8.269], [6.037, 2.273, 5.736], [2.039, 2.406, 6.232], [8.977, 3.139, 8.006], [6.831, 1.205, 8.335], [1.04, 6.759, 13.138], [0.237, 0.528, 5.902], [6.647, 10.227, 7.714], [4.456, 2.57, 5.596], [3.451, 2.866, 6.851], [7.975, 8.587, 11.433], [1.895, 8.942, 5.759], [2.189, 4.181, 14.12], [9.952, 2.892, 6.723], [6.951, 3.549, 5.225], [3.434, 4.455, 7.133], [9.718, 8.455, 5.608], [8.378, 7.651, 6.143], [7.69, 1.762, 17.753], [1.119, 2.425, 10.962], [3.227, 8.516, 6.614], [7.361, 8.856, 16.815], [10.274, 6.161, 12.332], [2.296, 5.609, 13.198], [3.613, 6.975, 6.287], [7.084, 4.974, 14.672], [5.122, 8.347, 13.765], [6.135, 9.835, 6.216], [9.02, 5.968, 10.01], [0.512, 7.299, 9.052], [9.496, 5.271, 16.246], [0.296, 9.447, 7.814], [5.799, 5.492, 6.591], [8.758, 9.226, 14.025], [1.484, 9.431, 10.305], [1.519, 0.188, 21.168], [5.354, 8.943, 20.689], [4.288, 3.644, 18.951], [0.151, 0.192, 22.641], [9.419, 7.228, 17.892], [9.356, 1.938, 22.269], [1.518, 7.188, 21.167], [9.356, 8.937, 22.271], [9.742, 3.51, 18.103], [6.75, 3.729, 19.145], [1.626, 8.174, 12.625], [6.483, 7.088, 19.118], [5.399, 7.191, 22.647], [0.17, 5.496, 18.436], [8.211, 0.188, 22.697], [10.046, 3.174, 16.094], [2.631, 1.938, 20.885], [5.543, 5.279, 18.563], [2.486, 2.901, 13.18], [6.242, 0.255, 19.103], [0.152, 7.191, 22.642], [8.211, 3.689, 22.696], [4.104, 8.937, 22.272], [6.768, 7.189, 21.173], [10.171, 1.207, 16.93], [0.104, 5.444, 20.684], [2.884, 3.721, 17.522], [7.879, 1.939, 20.885], [1.404, 5.552, 16.808], [3.589, 1.62, 17.677], [8.323, 0.202, 16.372], [1.519, 3.689, 21.168], [1.924, 0.635, 16.976], [8.21, 7.188, 22.698], [5.4, 0.19, 22.646], [7.88, 5.44, 20.884], [8.35, 7.746, 14.513], [5.544, 2.109, 18.489], [7.882, 8.938, 20.885], [5.4, 3.69, 22.647], [4.103, 5.438, 22.273], [6.521, 5.982, 16.845], [4.563, 8.925, 17.365], [4.104, 1.937, 22.274], [6.121, 8.912, 18.439], [9.733, 9.869, 15.13], [0.104, 8.943, 20.685], [5.353, 5.443, 20.69], [1.553, 2.551, 16.374], [0.151, 3.69, 22.64], [2.958, 3.689, 22.696], [0.609, 7.004, 14.728], [1.112, 0.236, 18.936], [9.516, 1.599, 18.825], [5.935, 3.476, 16.72], [6.768, 0.188, 21.174], [8.993, 10.12, 18.437], [1.562, 4.01, 18.99], [8.398, 2.326, 15.432], [2.959, 0.188, 22.696], [8.166, 6.896, 16.27], [0.104, 1.943, 20.683], [2.632, 8.939, 20.881], [6.229, 1.086, 15.863], [9.355, 5.438, 22.27], [6.767, 3.689, 21.173], [5.352, 1.944, 20.689], [4.163, 8.922, 15.45], [2.921, 7.421, 15.608], [2.958, 7.188, 22.695], [0.105, 8.814, 18.55], [2.631, 5.439, 20.883], [5.046, 4.901, 12.763], [9.066, 9.276, 12.444], [5.032, 0.326, 13.217], [6.553, 2.552, 13.183], [7.525, 10.31, 14.25], [3.813, 5.585, 12.291], [6.622, 4.327, 13.137], [1.197, 7.147, 19.099], [3.84, 9.163, 11.577], [6.323, 4.738, 15.94], [7.091, 2.446, 16.369], [2.916, 10.363, 15.421], [0.378, 5.617, 15.536], [2.978, 5.96, 16.252], [3.872, 5.606, 17.482], [3.176, 4.495, 15.362], [6.315, 1.12, 14.084], [1.456, 7.962, 15.758]]}, "run_times": ["melt and quench of 2 cells with the learned potential PET-MAD, 64 runs (162 atoms): 2,275 to 5,627 s each on 4 vCPUs (AMD EPYC, Intel Xeon).", "r²SCAN relaxation, 128 runs (162 atoms): 109 to 960 s each on 16 vCPUs (AMD EPYC, Intel Xeon).", "HSE06 single point, 4 runs (162 atoms): 334 to 816 s each on 16 vCPUs (AMD EPYC, Intel Xeon)."]}